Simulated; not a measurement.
{"formula": "Cu2NiSn", "space_group": "Fm-3m", "property": "relaxed structure and ground state", "method": {"name": "RPBE", "program": "dft", "in_general": "The crystal is relaxed with density functional theory in a plane-wave PAW code, using RPBE, a GGA functional, with spin. DFT starts from a learned potential's guess (PET-MAD or PET-OMat) where that lies near the starting structure, and from the starting structure too where the guess goes far. A few collinear magnetic orders are tried wherever a moment survives, and the relaxation keeps the starting symmetry unless such an order lowers it. All this is at 0 K, for perfectly ordered crystals, without zero-point energy, spin–orbit coupling, a Hubbard U or long-range dispersion forces."}, "structure": {"cell": {"a": 6.143}, "sites": [["Cu", "8c", 0.25, 0.25, 0.25], ["Ni", "4a", 0, 0, 0], ["Sn", "4b", 0.5, 0.5, 0.5]], "relaxed_in": "RPBE", "starting_structure": "a calculated one from the Materials Project", "before_relaxation": {"space_group": "Fm-3m", "cell": {"a": 6.051}, "sites": [["Cu", "8c", 0.25, 0.25, 0.25], ["Ni", "4a", 0, 0, 0], ["Sn", "4b", 0.5, 0.5, 0.5]]}}, "values": {"volume_Å3_per_atom": 14.49, "density_g_per_cm3": 8.72, "formation_energy_eV_per_atom": 0.059, "band_gap_eV": 0.0, "magnetic_order": "none"}, "notes_on_the_results": {"notes": ["Relaxed Cu₂NiSn: space group Fm-3m, 4 atoms in the primitive cell, 14.49 Å³ per atom, 8.72 g/cm³", "Neighbours: Cu has 4 Sn at 2.66 Å, 4 Ni at 2.66 Å and 6 Cu at 3.07 Å. Ni has 8 Cu at 2.66 Å and 6 Sn at 3.07 Å. Sn has 8 Cu at 2.66 Å and 6 Ni at 3.07 Å.", "Formation energy: 0.059 eV per atom, from fcc Cu (space group Fm-3m), ferromagnetic fcc Ni (space group Fm-3m) and grey Sn (space group Fd-3m).", "Magnetism: no moments. No lower state came from starting with parallel or opposed spins.", "Band gap (RPBE): none, so it is a metal. The density of states at the Fermi level, averaged over about 0.1 eV, is 0.47 per eV per atom."]}, "run_times": {"this_calculation": ["The learned potential PET-OMat, first guess at the structure, which DFT may not use (4 atoms): 7 s on 4 vCPUs (Intel Xeon).", "RPBE single point, 7 runs: from 3 s (4 atoms, 6×6×6 k-mesh, spin-polarised) to 6 s (8 atoms, 256 k-points, spin-polarised, light settings) on 4 vCPUs (AMD EPYC), summing to 28 s.", "RPBE relaxation, 2 runs (4 atoms): 4 s (9×9×9 k-mesh, 5 steps) and 6 s (15×15×15 k-mesh, 4 steps) on 4 vCPUs (AMD EPYC).", "RPBE single point with band energies (4 atoms, 9×9×9 k-mesh, bands at 132 k-points): 6 s on 4 vCPUs (AMD EPYC).", "Together these used 3.4 vCPU-minutes."]}}